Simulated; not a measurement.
{"formula": "La2PdAg3", "space_group": "Pmm2", "property": "relaxed structure and formation energy", "method": {"name": "r²SCAN", "program": "dft", "known_error": "On alloys and other crystals with few anions or none in our tests, it missed measured formation enthalpies by 0.05 eV per atom and volumes by 1.5% on average. Its competing phases and elements may have used any of our builds. Put on one zero, their energies agreed within 0.13 meV per atom in nine of ten, but about one magnetic run in fifty ended in another state."}, "notes": ["A learned potential took the relaxation's first steps, and DFT finished it. No distortion of lower symmetry was looked for, except any that an order of spins or orbitals brings, so the crystal may be unstable against one.", "The hull is built from a list of measured and predicted phases of these elements, in the same method. Most of those were relaxed by a learned potential and then loosely by DFT, which in a few left the potential's cell as it was.", "In our tests the cohesive energies of 22 transition metals missed by 0.4 eV per atom on average, and a compound carries its elements' errors in proportion.", "The states at the Fermi level are averaged over about 0.1 eV.", "A label such as La1 counts that element's sites, in the structure's order.", "The formation energy is relative to double hcp La, fcc Pd (ferromagnetic in r²SCAN, unlike the real metal; the moments lower that metal by about 10 meV per Pd atom) and fcc Ag.", "Our list of phases has no other structure of this formula, so none was compared."], "caution": "Some of these results are doubtful; see the notes after them.", "values": {"formation_energy_eV_per_atom": -0.429, "energy_above_hull_meV_per_atom": 39, "cohesive_energy_eV_per_atom": 3.86, "band_gap_eV": 0.0, "states_at_fermi_level_per_eV_per_atom": 0.78, "unenhanced_sommerfeld_coefficient_mJ_per_K2_per_mol_of_atoms": 1.83, "density_g_per_cm3": 8.09, "volume_Å3_per_atom": 24.23, "magnetic_order": "none", "dimensions_of_bonding": 3, "is_polar": true, "nearest_neighbours_Å": {"Ag–Ag": 2.72, "Pd–Ag": 2.74, "La–Pd": 3.11, "La–Ag": 3.19}, "neighbours": {"La1": "2 Pd at 3.11 Å, 10 Ag (4 at 3.26, 4 at 3.42 and 2 at 3.43 Å) and 2 La at 3.75 Å", "La2": "8 Ag (2 at 3.19, 2 at 3.35 and 4 at 3.38 Å), 4 Pd at 3.29 Å and 2 La at 3.75 Å", "Pd": "3 Ag at 2.74 Å and 6 La (2 at 3.11 and 4 at 3.29 Å)", "Ag1": "2 Ag at 2.73 Å, 1 Pd at 2.74 Å and 6 La (4 at 3.38 and 2 at 3.43 Å)", "Ag2": "1 Ag at 2.72 Å, 2 Pd at 2.74 Å and 6 La (2 at 3.19 and 4 at 3.26 Å)", "Ag3": "3 Ag (1 at 2.72 and 2 at 2.73 Å) and 6 La (2 at 3.35 and 4 at 3.42 Å)"}, "shortest_distances_of_other_pairs_Å": {"Pd–Pd": 3.75}, "lowest_mixture_of_other_formulas": [{"formula": "LaAg2", "space_group": "Imma", "share_of_atoms": 0.5, "formation_energy_eV_per_atom": -0.3, "structure_is_from": "the Materials Project"}, {"formula": "LaPdAg", "space_group": "Pnma", "share_of_atoms": 0.5, "formation_energy_eV_per_atom": -0.636, "structure_is_by_analogy": true}], "energy_above_that_mixture_meV_per_atom": 39}, "structure": {"cell": {"a": 3.747, "b": 4.797, "c": 8.087}, "sites": [["La", "1a", 0, 0, 0], ["La", "1b", 0, 0.5, 0.4625], ["Pd", "1c", 0.5, 0, 0.3069], ["Ag", "1c", 0.5, 0, 0.6452], ["Ag", "1d", 0.5, 0.5, 0.1429], ["Ag", "1d", 0.5, 0.5, 0.8061]], "relaxed_in": "r²SCAN", "before_relaxation": {"source": "a calculated one from the Alexandria database", "space_group": "Pmm2", "cell": {"a": 3.758, "b": 4.852, "c": 8.118}, "sites": [["La", "1a", 0, 0, 0], ["La", "1b", 0, 0.5, 0.4628], ["Pd", "1c", 0.5, 0, 0.3055], ["Ag", "1c", 0.5, 0, 0.6453], ["Ag", "1d", 0.5, 0.5, 0.1436], ["Ag", "1d", 0.5, 0.5, 0.8058]]}}, "notes_on_the_results": {"notes": ["In a separate calculation of its elastic constants at 0 K, a strain lowered the structure's energy, so it came out mechanically unstable. These values are for it undistorted.", "No lower state came from starting with parallel or opposed spins."]}, "run_times": {"relaxation_and_ground_state": ["The learned potential PET-MAD, first guess at the structure, which DFT may not use (6 atoms): 13 s on 4 vCPUs (Intel Xeon).", "r²SCAN single point, 12 runs: from 8 s (6 atoms, 256 k-points, light settings) to 32 s (12 atoms, 120 k-points, spin-polarised, light settings) on 4 vCPUs (AMD EPYC), summing to 3.6 min.", "r²SCAN single point, 2 runs (12 atoms, spin-polarised, light settings): 17 s (128 k-points) and 22 s (120 k-points) on 16 vCPUs (AMD EPYC).", "r²SCAN relaxation (6 atoms, 240 k-points, 6 steps): 28 s on 4 vCPUs (AMD EPYC).", "r²SCAN relaxation (6 atoms, 594 k-points, 5 steps): 15 s on 16 vCPUs (AMD EPYC).", "r²SCAN single point with band energies (6 atoms, 320 k-points, bands at 275 k-points): 10 s on 16 vCPUs (AMD EPYC).", "Together these used 34 vCPU-minutes."]}}